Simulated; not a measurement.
{"formula": "KPb2(CO3)2F", "space_group": "P6_3/mmc", "property": "Bader charges", "method": {"name": "r²SCAN+rVV10, with Bader's analysis of the density", "program": "our DFT code", "known_error": "In our tests on over 100 crystals, our DFT code's and VASP's mean charges of an element differed by 0.01 e in the median, and by about 0.3 e at most, in perchlorates, where our DFT code's match a calculation with all the electrons."}, "notes": ["A Bader charge is not an oxidation state: in a salt it's usually smaller, and in an alloy it also counts how the atoms share the space.", "Our own script averages the atoms' charges, and gives any maximum of the density on a bond between two like atoms of a non-metal or metalloid to those atoms.", "The values leave out spin–orbit coupling.", "The remaining notes are on the crystal's structure and ground state.", "The gap in r²SCAN+rVV10 is typically 20 to 30% too narrow, by our tests.", "With spin–orbit coupling a gap in r²SCAN+rVV10 is usually too narrow, so it needn't be nearer the real one than the gap without."], "values": {"mean_charges_e": {"K": 0.88, "Pb": 1.51, "C": 2.33, "O": -1.3, "F": -0.79}, "mean_basin_volumes_Å3": {"K": 17.5, "Pb": 20.2, "C": 3.3, "O": 14.1, "F": 16.3}}, "structure": {"cell": {"a": 5.272, "c": 13.755}, "sites": [["K", "2c", "1/3", "2/3", 0.25], ["Pb", "4f", "1/3", "2/3", 0.5803], ["C", "4e", 0, 0, 0.1057], ["O", "12k", 0.141, 0.282, 0.1052], ["F", "2d", "1/3", "2/3", 0.75]], "relaxed_in": "r²SCAN+rVV10", "starting_structure": "a measured one from the Crystallography Open Database"}, "ground_state": {"method": "r²SCAN+rVV10", "program": "our DFT code", "energy_above_hull_meV_per_atom": 0, "magnetic_order": "none"}, "run_times": {"this_property": ["Our DFT code, r²SCAN+rVV10 single point with Bader charges (24 atoms, 147 k-points): 34 s on 4 vCPUs (AMD EPYC)."]}}